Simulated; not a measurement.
{"material": "LaScO₃/Ba₀.₅Pb₀.₅Sn₀.₅Ti₀.₅O₃ on NdScO₃(001)", "family": "junctions of perovskite oxides", "design": {"substrate": "NdScO3", "face": "001", "first": "LaScO3", "second": "Ba0.5Pb0.5Sn0.5Ti0.5O3"}, "junction": "LaScO₃/Ba₀.₅Pb₀.₅Sn₀.₅Ti₀.₅O₃ on NdScO₃(001)", "structure": "perovskite", "substrate": "NdScO₃", "face": "(001)", "method": {"program": "dft", "version": "0.2.0 for most permittivities and relaxations of superlattices", "settings": "PAW at 520 eV. Each layer is relaxed in r²SCAN as a strained bulk crystal. Its band edges are those of a dielectric-dependent hybrid, which is PBE0 with its share of exact exchange set once to the inverse of the layer's electronic permittivity in r²SCAN. r²SCAN adds the shifts from a finer k-mesh and from spin–orbit coupling. The potentials at the atoms of an r²SCAN superlattice line up the two layers, whose middles are held while the interfaces relax, and the barriers are the mean of its two interfaces'."}, "check_against_measurements": {"summary": "The barrier for holes was compared with five measured junctions (Schafranek et al., 2011; Treske et al., 2015; Baniecki et al., 2017; Kim et al., 2019; Hoffmann et al., 2026), which are too few for a verdict. Two of the five are photoemission values that their authors think 0.3 and 0.4 eV too small, and two more junctions were left out since laboratories disagree. Its mean error was 0.58 eV in a value, more than the measured values' mean size of 0.34 eV, and 0.43 eV in a change between two junctions, which beats predicting no change (0.73 eV) only through one of the five. Two barriers calculated as 1.1 eV were measured as 0.16 and 0.30 eV, and one calculated as −0.54 eV as 0.15 eV. HSE06, which hadn't been chosen beforehand, did better on the same five, with 0.37 eV in a value and 0.16 eV in a change. The barrier for electrons did worse than predicting no change, with a mean error of 1.2 eV on six junctions, whose values were derived from valence offsets and gaps, or from tunnelling fits that their authors call underestimates (Kim et al., 2017 and 2019; Cho et al., 2021). Alloys and the gaps are unchecked.", "properties": {"barrier for holes": {"bar": "missed, with too few cases, an error in a change of 0.43 eV, against a bar of 0.35 and 0.73 for predicting no change, and an error in a value of 0.58 eV, against a bar of 0.17", "least_change_taken_as_resolved": "0.75 eV"}}, "failed": {"barrier for electrons": "an error in a change of 0.83 eV, against a bar of 0.13 and 0.27 for predicting no change"}}, "warnings": "An alloy is one small ordered cell, the interfaces are undoped, and the atoms don't vibrate. Whether a layer could be grown, or would relax its strain, separate or take another structure, is untested. Each bulk layer keeps a centre of inversion, so a ferroelectric is calculated unpolarised. The superlattice's free planes can polarise. In five junctions with a titanate, barring their moves in the plane changed the r²SCAN line-up by up to 0.05 eV. Relaxed in the DFT code's r²SCAN, eleven alloys' lattice constants lay from 0.1% below to 0.8% above the interpolated ones, so an alloy's strains can be out by that much. Two B cations in equal amounts are in rock-salt order, whose gap may be far from a random alloy's. The layers share an AO plane at one interface and a BO₂ plane at the other, and the barriers are the mean of the two. Those planes leave no charge even where the cations' valences differ, so any electron gas is left out.", "definitions": "The barrier for electrons is the second layer's conduction edge less the first's, and that for holes is the first's valence edge less the second's. Of the four methods, the last is the result, and the only one that the check against measurements speaks of. The substrate only sets the lattice in the plane. Strain is positive under tension, against a lattice that in an alloy is interpolated linearly between calculated ones.", "barriers_from_the_first_layer_into_the_second_eV": {"r²SCAN": {"electrons": -1.373, "holes": 0.057}, "HSE06": {"electrons": -1.601, "holes": -0.144}, "dielectric-dependent hybrid": {"electrons": -1.689, "holes": -0.291}, "that hybrid with spin–orbit coupling": {"electrons": -1.811, "holes": -0.29}}, "calculated_alignment": "straddling (type I)", "layers": [{"material": "LaScO₃", "is_an_ordered_model_of_an_alloy": false, "strains_along_the_cell_vectors_in_the_plane_percent": [-0.87, -0.87], "principal_strains_in_the_plane_percent": [-0.87, -0.87], "strain_along_the_growth_percent": 0.62, "mean_bonds_A": {"Sc–O": 2.096}, "mean_B_O_B_angles_degrees": {"in the plane": 149.0, "across the plane": 148.7}, "electronic_permittivity_r2scan": 4.64, "share_of_exact_exchange": 0.215, "orbitals_of_the_edges_r2scan": {"valence": {"O 2p": 0.96, "La 5p": 0.011, "La 5d": 0.019, "La 4f": 0.006}, "conduction": {"O 2p": 0.024, "Sc 3d": 0.631, "La 5d": 0.103, "La 4f": 0.242}}, "gap_eV": {"r²SCAN": 4.462, "HSE06": 5.799, "dielectric-dependent hybrid": 6.185, "that hybrid with spin–orbit coupling": 6.184}, "structure_before_relaxing_A": {"symbols": ["O", "O", "O", "O", "O", "O", "O", "O", "O", "O", "O", "O", "Sc", "Sc", "Sc", "Sc", "La", "La", "La", "La"], "cell": [[5.683, 0.0, 0.0], [0.0, 5.683, 0.0], [0.0, 0.0, 8.149721]], "positions": [[1.278675, 1.562825, -0.20376], [4.120175, 1.278675, 0.20376], [1.562825, 4.404325, -0.20376], [4.404325, 4.120175, 0.20376], [0.284126, 0.0, 2.03743], [2.557374, 2.8415, 2.03743], [1.278675, 1.562825, 4.278621], [4.120175, 1.278675, 3.8711], [1.562825, 4.404325, 4.278621], [4.404325, 4.120175, 3.8711], [-0.284126, 0.0, 6.112291], [3.125626, 2.8415, 6.112291], [0.0, 0.0, 0.0], [2.8415, 2.8415, 0.0], [0.0, 0.0, 4.074861], [2.8415, 2.8415, 4.074861], [2.8415, 0.0, 2.03743], [0.0, 2.8415, 2.03743], [2.8415, 0.0, 6.112291], [0.0, 2.8415, 6.112291]]}, "structure_after_relaxing_A": {"symbols": ["O", "O", "O", "O", "O", "O", "O", "O", "O", "O", "O", "O", "Sc", "Sc", "Sc", "Sc", "La", "La", "La", "La"], "cell": [[5.683, 0.0, 0.0], [0.0, 5.683, 0.0], [0.0, 0.0, 8.156985]], "positions": [[1.167808, 1.678705, 7.732001], [4.009308, 1.162795, 0.424984], [1.673692, 4.520205, 7.732001], [4.515192, 4.004295, 0.424984], [0.547895, 0.162276, 2.039246], [2.293605, 3.003776, 2.039246], [1.167808, 1.678705, 4.503476], [4.009308, 1.162795, 3.653509], [1.673692, 4.520205, 4.503476], [4.515192, 4.004295, 3.653509], [5.135105, -0.162276, 6.117739], [3.389395, 2.679224, 6.117739], [0.0, 0.0, -0.0], [2.8415, 2.8415, -0.0], [0.0, -0.0, 4.078493], [2.8415, 2.8415, 4.078493], [2.89912, -0.222141, 2.039246], [-0.05762, 2.619359, 2.039246], [2.78388, 0.222141, 6.117739], [0.05762, 3.063641, 6.117739]]}}, {"material": "Ba₀.₅Pb₀.₅Sn₀.₅Ti₀.₅O₃", "is_an_ordered_model_of_an_alloy": true, "strains_along_the_cell_vectors_in_the_plane_percent": [-0.37, -0.37], "principal_strains_in_the_plane_percent": [-0.37, -0.37], "strain_along_the_growth_percent": 0.43, "mean_bonds_A": {"Sn–O": 2.061, "Ti–O": 1.969}, "mean_B_O_B_angles_degrees": {"in the plane": 178.8, "across the plane": 174.9}, "electronic_permittivity_r2scan": 5.53, "share_of_exact_exchange": 0.181, "orbitals_of_the_edges_r2scan": {"valence": {"O 2p": 0.735, "Pb 6s": 0.254}, "conduction": {"O 2s": 0.035, "O 2p": 0.044, "Sn 5s": 0.01, "Ti 3d": 0.773, "Pb 6p": 0.134}}, "gap_eV": {"r²SCAN": 3.146, "HSE06": 4.055, "dielectric-dependent hybrid": 4.205, "that hybrid with spin–orbit coupling": 4.082}, "structure_before_relaxing_A": {"symbols": ["O", "O", "O", "O", "O", "O", "O", "O", "O", "O", "O", "O", "Sn", "Ti", "Ti", "Sn", "Ba", "Pb", "Ba", "Pb"], "cell": [[5.683, 0.0, 0.0], [0.0, 5.683, 0.0], [0.0, 0.0, 8.08387]], "positions": [[1.278675, 1.562825, -0.202114], [4.120175, 1.278675, 0.202114], [1.562825, 4.404325, -0.202114], [4.404325, 4.120175, 0.202114], [0.284126, 0.0, 2.020968], [2.557374, 2.8415, 2.020968], [1.278675, 1.562825, 4.244049], [4.120175, 1.278675, 3.839821], [1.562825, 4.404325, 4.244049], [4.404325, 4.120175, 3.839821], [-0.284126, 0.0, 6.062903], [3.125626, 2.8415, 6.062903], [0.0, 0.0, 0.0], [2.8415, 2.8415, 0.0], [0.0, 0.0, 4.041935], [2.8415, 2.8415, 4.041935], [2.8415, 0.0, 2.020968], [0.0, 2.8415, 2.020968], [2.8415, 0.0, 6.062903], [0.0, 2.8415, 6.062903]]}, "structure_after_relaxing_A": {"symbols": ["O", "O", "O", "O", "O", "O", "O", "O", "O", "O", "O", "O", "Sn", "Ti", "Ti", "Sn", "Ba", "Pb", "Ba", "Pb"], "cell": [[5.683, 0.0, 0.0], [0.0, 5.683, 0.0], [0.026483, 0.025653, 8.100604]], "positions": [[1.469139, 1.491058, 8.067543], [4.229462, 1.454877, 0.008028], [1.480021, 4.253776, 8.092575], [4.240344, 4.217595, 0.033061], [0.038178, 0.086679, 2.068451], [2.759226, 2.821609, 1.981961], [1.389254, 1.411946, 4.083038], [4.309367, 1.400717, 4.049912], [1.400116, 4.307936, 4.050692], [4.320229, 4.296707, 4.017565], [5.671305, -0.061026, 6.032153], [2.950257, 2.887044, 6.118642], [-0.0, 0.0, -0.0], [2.8415, 2.8415, -0.0], [0.013242, 0.012826, 4.050302], [2.854742, 2.854326, 4.050302], [2.860707, -0.005863, 2.025211], [0.096567, 2.760523, 2.025254], [2.848776, 0.031516, 6.075392], [-0.070084, 2.94813, 6.07535]]}}], "superlattice": {"thicknesses_A": {"Ba₀.₅Pb₀.₅Sn₀.₅Ti₀.₅O₃": 22.3, "LaScO₃": 26.5}, "atoms_held": [1, 3, 6, 8, 11, 14, 17, 20, 23, 26, 29, 31, 34, 36, 39, 42, 45, 48, 51, 53, 56, 59, 63, 66, 70, 73, 76, 79, 82, 85, 89, 92, 95, 98, 102, 105, 108, 111, 115, 118], "structure_before_relaxing_A": {"symbols": ["O", "O", "O", "O", "O", "O", "O", "O", "O", "O", "O", "O", "O", "O", "O", "O", "O", "O", "O", "O", "O", "O", "O", "O", "O", "O", "O", "O", "O", "O", "O", "O", "O", "Sn", "Sn", "Sn", "Ti", "Ti", "Ti", "Ti", "Ti", "Sn", "Sn", "Sn", "Ba", "Ba", "Ba", "Pb", "Pb", "Pb", "Ba", "Ba", "Pb", "Pb", "Pb", "O", "O", "O", "O", "O", "O", "O", "O", "O", "O", "O", "O", "O", "O", "O", "O", "O", "O", "O", "O", "O", "O", "O", "O", "O", "O", "O", "O", "O", "O", "O", "O", "O", "O", "O", "O", "O", "O", "O", "Sc", "Sc", "Sc", "Sc", "Sc", "Sc", "Sc", "Sc", "Sc", "Sc", "Sc", "Sc", "Sc", "La", "La", "La", "La", "La", "La", "La", "La", "La", "La", "La", "La", "La"], "cell": [[5.683, 0.0, 0.0], [0.0, 5.683, 0.0], [0.072828, 0.070546, 48.786862]], "positions": [[1.515484, 1.535951, 48.753801], [1.469139, 1.491058, 8.067543], [1.495622, 1.516711, 16.168147], [4.255945, 1.48053, 8.108632], [4.282428, 1.506183, 16.209236], [1.526366, 4.298669, 48.778833], [1.480021, 4.253776, 8.092575], [1.506504, 4.279429, 16.193179], [4.266827, 4.243248, 8.133665], [4.29331, 4.268901, 16.234269], [0.038178, 0.086679, 2.068451], [0.064661, 0.112332, 10.169055], [0.091144, 0.137985, 18.269659], [2.759226, 2.821609, 1.981961], [2.785709, 2.847262, 10.082565], [2.812192, 2.872915, 18.183169], [1.389254, 1.411946, 4.083038], [1.415737, 1.437599, 12.183642], [1.44222, 1.463252, 20.284246], [4.309367, 1.400717, 4.049912], [4.33585, 1.42637, 12.150516], [4.362333, 1.452023, 20.25112], [1.400116, 4.307936, 4.050692], [1.426599, 4.333589, 12.151296], [1.453082, 4.359242, 20.2519], [4.320229, 4.296707, 4.017565], [4.346712, 4.32236, 12.118169], [4.373195, 4.348013, 20.218773], [5.671305, 5.621974, 6.032153], [5.697788, 5.647627, 14.132757], [2.950257, 2.887044, 6.118642], [2.97674, 2.912697, 14.219246], [3.003223, 2.93835, 22.31985], [-0.0, 0.0, 0.0], [0.026483, 0.025653, 8.100604], [0.052966, 0.051306, 16.201208], [2.867983, 2.867153, 8.100604], [2.894466, 2.892806, 16.201208], [0.013242, 0.012826, 4.050302], [0.039725, 0.038479, 12.150906], [0.066208, 0.064132, 20.25151], [2.854742, 2.854326, 4.050302], [2.881225, 2.879979, 12.150906], [2.907708, 2.905632, 20.25151], [2.860707, 5.677137, 2.025211], [2.88719, 0.01979, 10.125815], [2.913673, 0.045443, 18.226419], [0.096567, 2.760523, 2.025254], [0.12305, 2.786176, 10.125858], [0.149533, 2.811829, 18.226462], [2.848776, 0.031516, 6.075392], [2.875259, 0.057169, 14.175996], [5.612916, 2.94813, 6.07535], [5.639399, 2.973783, 14.175954], [5.665882, 2.999436, 22.276558], [1.240636, 1.749251, 23.890923], [1.240636, 1.749251, 32.047908], [1.240636, 1.749251, 40.204893], [4.082136, 1.233341, 24.740891], [4.082136, 1.233341, 32.897876], [4.082136, 1.233341, 41.054861], [4.009308, 1.162795, 0.424984], [1.74652, 4.590751, 23.890923], [1.74652, 4.590751, 32.047908], [1.74652, 4.590751, 40.204893], [4.58802, 4.074841, 24.740891], [4.58802, 4.074841, 32.897876], [4.58802, 4.074841, 41.054861], [4.515192, 4.004295, 0.424984], [0.620723, 0.232822, 26.355153], [0.620723, 0.232822, 34.512138], [0.620723, 0.232822, 42.669123], [2.366433, 3.074322, 26.355153], [2.366433, 3.074322, 34.512138], [2.366433, 3.074322, 42.669123], [1.240636, 1.749251, 28.819383], [1.240636, 1.749251, 36.976368], [1.240636, 1.749251, 45.133353], [4.082136, 1.233341, 27.969416], [4.082136, 1.233341, 36.126401], [4.082136, 1.233341, 44.283386], [1.74652, 4.590751, 28.819383], [1.74652, 4.590751, 36.976368], [1.74652, 4.590751, 45.133353], [4.58802, 4.074841, 27.969416], [4.58802, 4.074841, 36.126401], [4.58802, 4.074841, 44.283386], [5.207933, 5.59127, 22.276661], [5.207933, 5.59127, 30.433646], [5.207933, 5.59127, 38.590631], [5.207933, 5.59127, 46.747616], [3.462223, 2.74977, 30.433646], [3.462223, 2.74977, 38.590631], [3.462223, 2.74977, 46.747616], [0.072828, 0.070546, 24.315907], [0.072828, 0.070546, 32.472892], [0.072828, 0.070546, 40.629877], [2.914328, 2.912046, 24.315907], [2.914328, 2.912046, 32.472892], [2.914328, 2.912046, 40.629877], [2.8415, 2.8415, -0.0], [0.072828, 0.070546, 28.3944], [0.072828, 0.070546, 36.551385], [0.072828, 0.070546, 44.70837], [2.914328, 2.912046, 28.3944], [2.914328, 2.912046, 36.551385], [2.914328, 2.912046, 44.70837], [2.971948, 5.531405, 26.355153], [2.971948, 5.531405, 34.512138], [2.971948, 5.531405, 42.669123], [5.698208, 2.689905, 26.355153], [5.698208, 2.689905, 34.512138], [5.698208, 2.689905, 42.669123], [2.856708, 0.292687, 22.276661], [2.856708, 0.292687, 30.433646], [2.856708, 0.292687, 38.590631], [2.856708, 0.292687, 46.747616], [0.130448, 3.134187, 30.433646], [0.130448, 3.134187, 38.590631], [0.130448, 3.134187, 46.747616]]}, "structure_after_relaxing_A": {"symbols": ["O", "O", "O", "O", "O", "O", "O", "O", "O", "O", "O", "O", "O", "O", "O", "O", "O", "O", "O", "O", "O", "O", "O", "O", "O", "O", "O", "O", "O", "O", "O", "O", "O", "Sn", "Sn", "Sn", "Ti", "Ti", "Ti", "Ti", "Ti", "Sn", "Sn", "Sn", "Ba", "Ba", "Ba", "Pb", "Pb", "Pb", "Ba", "Ba", "Pb", "Pb", "Pb", "O", "O", "O", "O", "O", "O", "O", "O", "O", "O", "O", "O", "O", "O", "O", "O", "O", "O", "O", "O", "O", "O", "O", "O", "O", "O", "O", "O", "O", "O", "O", "O", "O", "O", "O", "O", "O", "O", "O", "Sc", "Sc", "Sc", "Sc", "Sc", "Sc", "Sc", "Sc", "Sc", "Sc", "Sc", "Sc", "Sc", "La", "La", "La", "La", "La", "La", "La", "La", "La", "La", "La", "La", "La"], "cell": [[5.683, 0.0, 0.0], [0.0, 5.683, 0.0], [0.072828, 0.070546, 48.786862]], "positions": [[1.31768, 1.667807, 48.334291], [1.469139, 1.491058, 8.067543], [1.533839, 1.501755, 16.142702], [4.255945, 1.48053, 8.108632], [4.335142, 1.544795, 16.275432], [1.695456, 4.572567, 48.370415], [1.480021, 4.253776, 8.092575], [1.521814, 4.289839, 16.146691], [4.266827, 4.243248, 8.133665], [4.29412, 4.28023, 16.232708], [0.169732, -0.084792, 2.063957], [0.064661, 0.112332, 10.169055], [0.156556, 0.156427, 18.269869], [2.634059, 2.846711, 2.037515], [2.785709, 2.847262, 10.082565], [2.85615, 2.926602, 18.191782], [1.415407, 1.335357, 4.15895], [1.415737, 1.437599, 12.183642], [1.526971, 1.417897, 20.479189], [4.297104, 1.347254, 4.021695], [4.33585, 1.42637, 12.150516], [4.411514, 1.549364, 20.050458], [1.354257, 4.247785, 4.156079], [1.426599, 4.333589, 12.151296], [1.483229, 4.446395, 20.484127], [4.324946, 4.244974, 3.970625], [4.346712, 4.32236, 12.118169], [4.274732, 4.476923, 20.200562], [5.634805, 5.569454, 6.042103], [5.697788, 5.647627, 14.132757], [2.956334, 2.875803, 6.124607], [2.97674, 2.912697, 14.219246], [3.202553, 2.758715, 22.265325], [-0.002806, 0.040032, -0.036473], [0.026483, 0.025653, 8.100604], [0.050276, 0.043669, 16.208522], [2.867983, 2.867153, 8.100604], [2.819128, 2.917476, 16.196327], [0.039407, 0.070598, 4.064849], [0.039725, 0.038479, 12.150906], [0.008359, 0.045382, 20.303159], [2.834831, 2.838817, 4.063636], [2.881225, 2.879979, 12.150906], [2.882094, 2.939504, 20.262708], [2.87521, 5.677293, 2.047747], [2.88719, 0.01979, 10.125815], [2.867061, 0.066313, 18.23534], [-0.003449, 3.055174, 2.13276], [0.12305, 2.786176, 10.125858], [-0.156947, 2.719929, 18.171601], [2.859604, 0.024997, 6.094929], [2.875259, 0.057169, 14.175996], [5.6427, 3.037421, 6.079243], [5.639399, 2.973783, 14.175954], [5.740023, 2.80254, 22.322708], [1.195131, 1.755422, 24.072947], [1.240636, 1.749251, 32.047908], [1.244818, 1.751754, 40.196551], [4.046321, 1.183052, 24.627322], [4.082136, 1.233341, 32.897876], [4.088267, 1.242037, 41.046777], [4.032599, 1.166775, 0.042134], [1.865404, 4.692794, 23.985137], [1.74652, 4.590751, 32.047908], [1.746192, 4.593344, 40.199175], [4.587724, 4.051129, 24.713826], [4.58802, 4.074841, 32.897876], [4.588504, 4.083418, 41.046279], [4.574922, 4.017183, 0.153561], [0.580379, 0.186785, 26.353417], [0.620723, 0.232822, 34.512138], [0.623242, 0.245597, 42.643055], [2.375408, 3.066015, 26.360236], [2.366433, 3.074322, 34.512138], [2.371472, 3.079999, 42.642241], [1.236115, 1.736751, 28.806312], [1.240636, 1.749251, 36.976368], [1.227932, 1.775009, 45.089045], [4.077868, 1.224414, 27.951302], [4.082136, 1.233341, 36.126401], [4.07143, 1.224423, 44.296034], [1.739665, 4.578547, 28.824168], [1.74652, 4.590751, 36.976368], [1.775052, 4.625431, 45.058023], [4.586884, 4.057821, 27.970163], [4.58802, 4.074841, 36.126401], [4.609649, 4.071919, 44.276226], [5.386332, 5.883803, 22.197808], [5.202573, 5.58664, 30.434278], [5.207933, 5.59127, 38.590631], [5.296199, 5.615531, 46.696886], [3.460859, 2.740833, 30.433101], [3.462223, 2.74977, 38.590631], [3.401752, 2.82479, 46.688763], [0.095666, 0.008151, 24.324827], [0.072828, 0.070546, 32.472892], [0.073342, 0.076325, 40.614295], [2.877211, 2.892367, 24.333491], [2.914328, 2.912046, 32.472892], [2.918177, 2.916596, 40.616573], [2.893511, 2.869607, -0.025996], [0.060648, 0.05375, 28.39311], [0.072828, 0.070546, 36.551385], [0.098097, 0.074711, 44.659914], [2.916444, 2.905548, 28.394518], [2.914328, 2.912046, 36.551385], [2.904941, 2.928099, 44.673813], [2.960677, 5.523574, 26.326032], [2.971948, 5.531405, 34.512138], [2.975342, 5.536815, 42.653213], [5.701276, 2.659977, 26.341021], [5.698208, 2.689905, 34.512138], [5.705871, 2.698116, 42.650437], [2.897505, 0.181243, 22.294208], [2.850996, 0.28691, 30.427993], [2.856708, 0.292687, 38.590631], [2.888348, 0.306742, 46.690711], [0.130753, 3.127028, 30.425621], [0.130448, 3.134187, 38.590631], [0.09423, 3.114272, 46.726099]]}}, "run_times": ["r²SCAN relaxation of a strained layer in the DFT code, 4 runs (20 atoms): 29 to 73 s each on 16 vCPUs (AMD EPYC, Intel Xeon).", "r²SCAN bands and permittivity of a strained layer in the DFT code, 2 runs (20 atoms): 96 to 239 s each on 16 vCPUs (AMD EPYC, Intel Xeon).", "r²SCAN, HSE06, dielectric-dependent hybrid and spin–orbit levels of a strained layer in the DFT code, 2 runs (20 atoms): 179 to 277 s each on 16 vCPUs (AMD EPYC, Intel Xeon).", "r²SCAN relaxation of the superlattice (120 atoms): 372 s on 16 vCPUs (Intel Xeon)."]}